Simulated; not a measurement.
{"formula": "YSc3C2S2", "space_group": "P3m1", "property": "Bader charges", "method": {"name": "r²SCAN, with Bader's analysis of the density", "program": "our DFT code", "known_error": "In our tests on over 100 crystals, our DFT code's and VASP's mean charges of an element differed by 0.01 e in the median, and by about 0.3 e at most, in perchlorates, where our DFT code's match a calculation with all the electrons."}, "notes": ["A Bader charge is not an oxidation state: in a salt it's usually smaller, and in an alloy it also counts how the atoms share the space.", "Our own script averages the atoms' charges, and gives any maximum of the density on a bond between two like atoms of a non-metal or metalloid to those atoms."], "caution": "The crystal's structure or ground state is in some doubt; see the notes after the results.", "structure": {"cell": {"a": 3.516, "c": 12.175}, "sites": [["Y", "1a", 0, 0, 0], ["Sc", "1a", 0, 0, 0.302], ["Sc", "1b", "1/3", "2/3", 0.5008], ["Sc", "1b", "1/3", "2/3", 0.7876], ["C", "1c", "2/3", "1/3", 0.4017], ["C", "1c", "2/3", "1/3", 0.8878], ["S", "1a", 0, 0, 0.6445], ["S", "1b", "1/3", "2/3", 0.1596]], "relaxed_in": "r²SCAN", "starting_structure": "a calculated one from the Open Quantum Materials Database"}, "values": {"mean_charges_e": {"Y": 1.83, "Sc": 1.79, "C": -2.19, "S": -1.41}, "mean_basin_volumes_Å3": {"Y": 13.7, "Sc": 10.0, "C": 18.9, "S": 24.5}}, "ground_state": {"method": "r²SCAN", "program": "our DFT code", "energy_above_hull_meV_per_atom": 40, "magnetic_order": "none"}, "notes_on_the_results": {"notes": ["The remaining notes are on the crystal's structure and ground state.", "In r²SCAN, a gap as narrow as this crystal's is often half the real one, or less."]}, "run_times": {"this_property": ["Our DFT code, r²SCAN single point with Bader charges (8 atoms, 784 k-points): 18 s on 4 vCPUs (AMD EPYC)."]}}